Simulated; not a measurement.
{"formula": "Cs2Pb2ICl5", "space_group": "Amm2", "property": "electric field gradients and quadrupole couplings", "method": {"name": "r²SCAN+rVV10", "program": "dft", "known_error": "In our tests on 74 crystals, 83 quadrupole couplings of various elements lay typically 10% from the measured ones, and within 25% four times in five, though small ones can be far off."}, "notes": ["The gradients are for atoms at rest. Vzz is the tensor's principal value of largest size. A coupling is the size of eQVzz/h, for the isotope's tabulated quadrupole moment Q (Stone, IAEA, INDC(NDS)-0833, 2021). A site's number counts its element's sites in the structure's order.", "Spin–orbit coupling is left out, which can move the gradients at and beside Pb and I. In our tests it moved some heavy elements' by next to nothing, and Bi's in Bi₂Se₃ by over half.", "We haven't compared a gradient at Pb with measurement, so the known error doesn't cover it.", "The remaining notes are on the crystal's structure and ground state.", "Without spin–orbit coupling, the gap in r²SCAN+rVV10 of a halide of Tl or Pb is typically about 10% too narrow.", "With spin–orbit coupling a gap in r²SCAN+rVV10 is usually too narrow, so it needn't be nearer the real one than the gap without."], "structure": {"cell": {"a": 5.687, "b": 11.85, "c": 11.07}, "sites": [["Cs", "2a", 0, 0, 0], ["Cs", "2a", 0, 0, 0.4677], ["Pb", "4e", 0.5, 0.2366, 0.2214], ["I", "2b", 0.5, 0, 0.7701], ["Cl", "2b", 0.5, 0, 0.1794], ["Cl", "4d", 0, 0.222, 0.2222], ["Cl", "4e", 0.5, 0.1935, 0.4705]], "relaxed_in": "r²SCAN+rVV10", "starting_structure": "a calculated one, made by putting other elements into a structure from the Materials Project or the Crystallography Open Database and relaxing it with the learned potential PET-OMat"}, "values": {"sites": {"Cs1": {"Vzz_1e21_V_per_m2": 5.9, "asymmetry": 0.18, "isotope": "133Cs", "quadrupole_coupling_size_MHz": 0.489, "highest_NQR_line_MHz": 0.105}, "Cs2": {"Vzz_1e21_V_per_m2": 4.64, "asymmetry": 0.29, "isotope": "133Cs", "quadrupole_coupling_size_MHz": 0.385, "highest_NQR_line_MHz": 0.082}, "Pb": {"Vzz_1e21_V_per_m2": -3.48, "asymmetry": 0.42}, "I": {"Vzz_1e21_V_per_m2": 26.9, "asymmetry": 0.19, "isotope": "127I", "quadrupole_coupling_size_MHz": 447, "highest_NQR_line_MHz": 133}, "Cl1": {"Vzz_1e21_V_per_m2": 8.77, "asymmetry": 0.06, "Vzz_axis": "along b (towards a neighbouring Pb)", "isotope": "35Cl", "quadrupole_coupling_size_MHz": 17.3, "highest_NQR_line_MHz": 8.67}, "Cl2": {"Vzz_1e21_V_per_m2": 8.48, "asymmetry": 0.03, "Vzz_axis": "along a (towards a neighbouring Pb)", "isotope": "35Cl", "quadrupole_coupling_size_MHz": 16.8, "highest_NQR_line_MHz": 8.38}, "Cl3": {"Vzz_1e21_V_per_m2": 7.83, "asymmetry": 0.07, "Vzz_axis": "along c", "isotope": "35Cl", "quadrupole_coupling_size_MHz": 15.5, "highest_NQR_line_MHz": 7.74}}}, "ground_state": {"method": "r²SCAN+rVV10", "program": "dft", "energy_above_hull_meV_per_atom": 32, "magnetic_order": "none"}, "notes_on_the_results": {"notes": ["By Löwdin's projections, Cl1's p orbital along the axis of Vzz holds 1.70 electrons, and the two across it 1.88 each on average; Cl2's p orbital along the axis of Vzz holds 1.71 electrons, and the two across it 1.90 each on average; Cl3's p orbital along the axis of Vzz holds 1.71 electrons, and the two across it 1.89 each on average. These counts move charge from anions to cations, so they compare only between sites with like neighbours, and to about 0.03 electron. In our tests an imbalance of under 0.2 electron followed the gradient poorly."]}, "run_times": {"this_property": ["r²SCAN+rVV10 single point with electric field gradients (10 atoms, 120 k-points): 36 s on 4 vCPUs (Intel Xeon).", "r²SCAN+rVV10 single point (10 atoms, 120 k-points): 58 s on 4 vCPUs (Intel Xeon).", "Together these used 6.3 vCPU-minutes."]}}